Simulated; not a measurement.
{"what": "Modifying a surface, as before an etch: added I, on bare Ag(111)", "coverage": "4 I atoms in the cell, which is 4.6 per nm², or 1/3 for each (1×1) cell of the unreconstructed face", "series": "The coverage changes, through 1, 3, 4, 6, 9 and 12 in the cell.", "method": "Plane-wave PAW DFT in our DFT code, with a smooth cutoff centred on 570 eV, a shifted 4×4 mesh, a dipole correction, and Gaussian smearing of 0.2 eV, extrapolated to zero. Slabs and gases were relaxed in r²SCAN+rVV10. RPBE and rev-vdW-DF2 are single points on the r²SCAN+rVV10 structures and lattice, and of those only rev-vdW-DF2 has dispersion. The cell keeps the untreated lattice, so a modified layer can be strained. Energies have no zero-point, thermal or spin–orbit terms, and none is a barrier. Each slab's energy had a search for lower electronic states, spin-polarised ones included. Each gas is the lowest of a few shapes, in each functional's own lowest spin, which needn't be the measured ground state.", "starting_surface": "Ag₆₀, over 86.3 Å². The slab was cut from the bulk crystal, with 5 atomic layers. The lowest 2 are held at the bulk's places.", "search": "Basin hopping with short anneals, on the learned potentials PET-MAD-XS and PET-MAD-S (1.6), which have no spin, tried 10,765 structures, with the added atoms on the surface, in its bonds and beneath it. The lowest structures with other added elements were also tried here, first on a learned potential. The surface's own atoms could move, but none was added or lost. A structure didn't count if a molecule had come off, if two like added atoms had bonded, if one lay among the held atoms, or if it stood over 6 Å above the starting top. DFT calculated 12 of them and relaxed 6, with PET-MAD-S choosing the optimiser's steps. DFT ranked them without spin, apart from the few that had a search for lower states. The lowest in this cell needn't be the real surface's form, nor one that it can reach.", "known_errors": "This kind's check against measurements passed for structures, and missed for energies and levels. In r²SCAN+rVV10, 25 bond lengths of adatoms on metals, Si and Ge were off by a mean 1.3% (0.03 Å), and the commonest site was right in all 30 layers, though for I on Ni(100) the lowest structure was a rebuilt one, and not the measured overlayer. It overbound H, O, Cl and I on metals by a mean 12% of the bond to the free atom (0.41 eV in 14 cases, against a mark of 8%), and by 28% in the four with a halogen. On those 14, rev-vdW-DF2 erred by 12% and RPBE by 5%. They take the lowest calculated coverage, which can be below the measured one. In r²SCAN+rVV10, eight changes of a work function, ionisation energy or electron affinity were off by a mean 38% (0.51 eV, against a mark of 25%), and 11 of 12 measured signs were right. The largest error was 87% (2.6 eV), for O on diamond, where the search found a rebuilt layer that the real surface needn't have. Against nine measured enthalpies of reactions among main-group gases, the bare electronic energies were off by a mean 2% (0.16 eV) in r²SCAN+rVV10, 8% in RPBE, 5% in rev-vdW-DF2 and 2% in HSE06. Against four of tungsten's fluorides, which also lack spin–orbit coupling, r²SCAN+rVV10 overbound by a mean 7% (0.9 eV). Removal energies haven't been checked against measurements, and aren't etch rates. They can jump by several eV between coverages, with how well the hole heals. Of about 1,600 whose remaining atoms another calculation also reached, a fifth were over 10% lower with the rest in its lowest known form. RPBE's removal energies can be far below the others'. In one test each on Si, TiN and HfO₂, relaxing the slabs in RPBE at its own volume raised them by 1, 5 and 19% (up to 0.65 eV), which closed under a fifth of that difference. A second search, twice as hard and from another seed, ended over 0.05 eV a cell above or below the first in 3 of 78 plain overlayers, and in 33 of 76 rebuilt layers. Those 33 differed by a median 3% of the mean reaction energy (0.04 eV), and four by over 10%. On the same structures and one k-point, VASP differed from our DFT code by a mean 0.7% in both 173 reaction energies (0.01 eV) and 100 removal energies (0.03 eV). ", "lowest_structure_in_r²SCAN+rVV10": "The added atoms lie on the surface, and break none of its back bonds.", "reaction_energies_eV (negative is downhill)": [{"reaction": "1/2 I₂(g) → I(surface)", "mean_from_the_starting_surface": {"r²SCAN+rVV10": -1.88, "RPBE": -0.99, "rev-vdW-DF2": -1.56}, "methods_on_its_sign": "they agree", "mean_from_3_to_4_in_the_cell": {"r²SCAN+rVV10": -1.91, "RPBE": -0.91, "rev-vdW-DF2": -1.59}}, {"reaction": "I(g) → I(surface)", "mean_from_the_starting_surface": {"r²SCAN+rVV10": -2.92, "RPBE": -1.98, "rev-vdW-DF2": -2.68}, "methods_on_its_sign": "they agree"}, {"reaction": "HI(g) → I(surface) + 1/2 H₂(g)", "mean_from_the_starting_surface": {"r²SCAN+rVV10": -1.83, "RPBE": -0.95, "rev-vdW-DF2": -1.55}, "methods_on_its_sign": "they agree"}], "taking_off_an_atom": {"about": "The energy to take one atom of the surface into the gas, alone or with ligands from within 5 Å. PET-MAD-S ranked up to 12 unlike atoms that have enough within that reach, mostly with only their own and the nearest others, and DFT relaxed what the easiest of those left behind. That had no further search, so each value is an upper bound on its reaction's energy in this cell. A lone atom was taken from a modified site. Bonds and moves are net changes, since a like atom can drop into the hole. Only these products were tried.", "from_this_surface": [{"leaves_as": "Ag(g)", "its_unpaired_electrons_in_r²SCAN+rVV10": 1, "energy_eV": {"r²SCAN+rVV10": 3.55, "RPBE": 2.16, "rev-vdW-DF2": 3.1}, "methods_on_the_sign": "they agree", "bonds_cut": {"Ag–Ag": 9, "Ag–I": 1}, "atoms_tried": 1, "largest_move_of_the_rest_Å": 1.19}, {"leaves_as": "AgI(g)", "its_unpaired_electrons_in_r²SCAN+rVV10": 0, "energy_eV": {"r²SCAN+rVV10": 3.93, "RPBE": 1.78, "rev-vdW-DF2": 3.33}, "methods_on_the_sign": "they agree", "bonds_cut": {"Ag–Ag": 9, "Ag–I": 2}, "its_ligands": "It had 1 of its 1 ligand already.", "atoms_tried": 1, "largest_move_of_the_rest_Å": 0.12, "with_the_rest_in_its_lowest_known_form": {"about": "Another calculation reached a lower structure of the remaining atoms, by taking Ag off the surface with added I (3 in the cell). Getting there from this one may take several hops, which weren't calculated.", "energy_eV": {"r²SCAN+rVV10": 3.76, "RPBE": 1.74, "rev-vdW-DF2": 3.19}}}], "from_the_starting_surface": [{"leaves_as": "Ag(g)", "its_unpaired_electrons_in_r²SCAN+rVV10": 1, "energy_eV": {"r²SCAN+rVV10": 3.88, "RPBE": 2.57, "rev-vdW-DF2": 3.41}, "methods_on_the_sign": "they agree", "bonds_cut": {"Ag–Ag": 9}, "atoms_tried": 1, "largest_move_of_the_rest_Å": 0.06}]}, "the_modified_layer": {"about": "All in r²SCAN+rVV10, as means over each group. For the surface's own atoms, two numbers are the values before and after the modification. Bonds are judged by distance. A back bond joins two of the starting surface's atoms, other than H and terminal groups, and counts as broken once it's 25% longer or another atom has gone into it. ICOHP (more negative for a stronger covalent bond, and not a bond energy) and the bond order ICOBI come from our DFT code's own, still provisional projection, and compare only between bonds of the same elements. Bader's charges are left out where their basins are in doubt. Löwdin's depend on the projection, and show only trends.", "added_atoms": [{"atoms": "4 I, bonded to 3 Ag, in an fcc hollow", "height_over_those_Å": 2.32, "Bader_charge_e": -0.3, "Löwdin_charge_e": -0.38, "I–Ag": {"length_Å": 2.879, "ICOHP_eV": -0.96, "ICOBI": 0.18}}], "lowest_and_highest_added_atom_over_the_starting_top_Å": [2.3, 2.3], "mean_distance_to_the_nearest_like_added_atom_Å": {"I": 4.99}, "the_surface's_atoms": [{"atoms": "12 Ag, bonded to 1 I of the added atoms", "rise_Å": -0.02, "Bader_charge_e": [-0.02, 0.09], "change_of_Löwdin_charge_e": 0.14, "back_bonds_an_atom": {"before": 9.0, "kept": 9.0}, "kept_back_bonds": {"to": "Ag", "length_Å": [2.881, 2.876], "ICOHP_eV": [-0.62, -0.6], "ICOBI": [0.099, 0.091]}}], "broken_back_bonds_in_the_cell": 0}, "levels_eV": {"work_function_before_and_after": {"r²SCAN+rVV10": [4.5, 5.03], "RPBE": [4.26, 4.8], "rev-vdW-DF2": [4.74, 5.09]}, "its_change": {"r²SCAN+rVV10": 0.53, "RPBE": 0.54, "rev-vdW-DF2": 0.36}}, "other_structures": {"others_that_r²SCAN+rVV10_relaxed_to_within_0.01_to_0.2_eV_a_cell": 2, "some_with_other_sites_or_bonds (which needn't be the next lowest)": [{"r²SCAN+rVV10_energy_above_this_one_eV_a_cell": 0.0, "added_atoms": "4 I bonded to 3 Ag, in an hcp hollow. Broken bonds of the surface's own: 0."}, {"r²SCAN+rVV10_energy_above_this_one_eV_a_cell": 0.05, "added_atoms": "4 I bonded to 3 Ag. Broken bonds of the surface's own: 24. New ones: 24."}]}, "structure": {"about": "Relaxed in r²SCAN+rVV10, in Cartesian Å, and without its 36 deepest atoms.", "cell": [[9.985, 0.0, 0.0], [-4.993, 8.648, 0.0], [0.0, 0.0, 29.0]], "added": ["I 2.49 1.42 13.70", "I 4.98 5.75 13.70", "I -0.01 5.75 13.70", "I 7.48 1.42 13.70"], "others": ["Ag 1.64 2.90 11.37", "Ag 4.19 1.43 11.37", "Ag 1.69 5.75 11.37", "Ag 4.13 7.22 11.37", "Ag -0.80 1.43 11.37", "Ag -0.86 7.22 11.37", "Ag 6.63 2.90 11.37", "Ag -3.36 8.60 11.37", "Ag -3.30 5.75 11.37", "Ag 4.13 4.28 11.37", "Ag 1.64 8.60 11.37", "Ag -0.86 4.28 11.37", "Ag 3.33 2.88 9.04", "Ag 0.83 7.20 9.04", "Ag -1.67 8.62 9.04", "Ag 5.82 7.20 9.04", "Ag 0.81 1.43 9.04", "Ag 5.80 1.43 9.04", "Ag 3.31 5.75 9.04", "Ag 0.83 4.30 9.04", "Ag 8.32 2.88 9.04", "Ag 3.33 8.62 9.04", "Ag 5.82 4.30 9.04", "Ag -1.69 5.75 9.04"]}, "second_search": {"method": "A random sample of series was searched again, twice as hard and from another seed, with the same DFT. The rest of this record is the first search's.", "lowest_structure_in_r²SCAN+rVV10": "The added atoms lie on the surface, and break none of its back bonds.", "mean_energy_of 1/2 I₂(g) → I(surface), eV": {"r²SCAN+rVV10": -1.88, "RPBE": -0.99, "rev-vdW-DF2": -1.56}, "change_of_the_work_function_eV": {"r²SCAN+rVV10": 0.53, "RPBE": 0.54, "rev-vdW-DF2": 0.36}}, "run_times": ["r²SCAN+rVV10 relaxation of the starting surface in our DFT code, with other functionals' single points (60 atoms): 1,035 s on 16 vCPUs (AMD EPYC).", "r²SCAN+rVV10 relaxations of a gas in our DFT code, with other functionals' single points, 6 runs (1 to 2 atoms): 29 to 745 s each on 8 vCPUs (AMD EPYC).", "relaxations with the treatment undone, on the learned potential PET-MAD-S (1.6): 20 s on 32 vCPUs (AMD EPYC).", "r²SCAN+rVV10 relaxations of the surfaces that products leave behind, in our DFT code, with other functionals' single points, 2 runs (59 to 63 atoms): 558 to 1,751 s each on 32 vCPUs (AMD EPYC).", "basin hopping on the learned potentials PET-MAD-XS and PET-MAD-S (1.6), 4 runs (64 atoms): 743 to 1,358 s each on 16 vCPUs (AMD EPYC, Intel Xeon).", "r²SCAN+rVV10 relaxations of a coverage's candidates in our DFT code, with other functionals' single points, 2 runs (64 atoms): 2,503 to 2,961 s each on 32 vCPUs (AMD EPYC).", "relaxations with a learned potential, and not DFT, 3 runs (64 atoms): 1 s each on one shared H100."]}